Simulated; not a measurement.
{"formula": "WCrRuPt", "space_group": "Pmmm", "property": "optical response and colour of a metal", "method": {"name": "r²SCAN", "program": "dft", "known_error": "In our tests on 21 metals, its reflectance near 633 nm missed the measured one by 4 percentage points in the median, but by 19 to 28 in copper, TiN and AuAl₂, and in an earlier test by 38 in VN."}, "notes": ["The spectrum is that of independent particles, without local fields or spin–orbit coupling. The free electrons' damping isn't calculated, but taken as 0.1 eV. The transitions between bands are smeared by 0.1 eV, and their lifetimes, which would smooth peaks and dips, are left out.", "A reflectance is a flat surface's at normal incidence, and the colour is that of its mirror reflection in daylight. They and ε are means over polarisations. The film is free-standing and has that mean ε, and the sunlight is AM1.5G. The sphere is far smaller than the wavelength, and a value for a range is a mean over photon energy. The dip is the lowest clear local minimum from 390 to 750 nm, and its place is only rough.", "These are the figures of the magnetic order that is given, and can change much with that order. The plasma energy and colour can be far off if the moments are false.", "The lowest plasmon is taken as the first energy at which ε₁ rises through zero with an ε₂ under 2, or under 5 if that zero is sharp. The strongest peak of energy loss can lie far higher. Over 8 eV ε₁ often grazes zero, so the plasmon can be many eV wide, and another zero could have counted. Its energy hasn't been tested against measurement.", "The remaining notes are on the crystal's structure and ground state.", "r²SCAN puts the magnetic metals Cr, Fe and Co too low in energy beside many of their compounds, so one that has been made can seem unstable, most of all where that element is among its competing phases.", "r²SCAN can give a metal moments that are too large, or that the real one lacks, and can choose the wrong order."], "values": {"unscreened_plasma_energy_of_free_electrons_eV": 4.8, "least_unscreened_plasma_energy_over_polarisations_eV": 4.25, "polarisation_of_plasmon_and_onset": "along b", "lowest_plasmon_eV": 13.37, "interband_onset_eV": null, "reflectance_percent": {"450 nm": 60, "550 nm": 63, "633 nm": 65, "650 nm": 65}, "permittivity_at_633_nm": {"ε1": -4.5, "ε2": 38}, "dip_in_reflectance": {"wavelength_nm": 430, "reflectance_percent": 60}, "interband_ε2": {"0.5 eV": 48, "0.75 eV": 58, "1 eV": 64, "1.25 eV": 59, "1.5 eV": 56, "2 eV": 37, "3 eV": 27, "5 eV": 10}, "plasmonic_quality_−ε1/ε2_at_633_nm": 0.12, "colour_CIELAB": {"L*": 83, "a*": 1, "b*": 2, "C*": 3}, "sunlight_absorbed_by_an_opaque_piece_percent": 34, "daylight_through_a_10_nm_film_percent": 12, "width_of_hyperbolic_range_eV": 0.0, "absorption_of_a_small_sphere_in_water_um2_per_um3": {"400 to 700 nm": 8.6, "700 to 1350 nm": 2.6}, "mean_interband_ε2_from_800_to_2500_nm": 58}, "structure": {"cell": {"a": 3.771, "b": 3.799, "c": 3.959}, "sites": [["W", "1a", 0, 0, 0], ["Cr", "1d", 0.5, 0, 0.5], ["Ru", "1f", 0.5, 0.5, 0], ["Pt", "1g", 0, 0.5, 0.5]], "relaxed_in": "r²SCAN", "starting_structure": "a calculated one from the Alexandria database"}, "ground_state": {"method": "r²SCAN", "program": "dft", "energy_above_hull_meV_per_atom": 146, "magnetic_order": "antiferromagnetic"}, "notes_on_the_results": {"notes": ["The free electrons' plasma energy is 4.80 eV (4.8 along a, 5.3 along b and 4.3 along c). The plasmon is given for light polarised along b, where the crystal conducts best. That polarisation's ε₁ first rises through zero at 0.69 eV, but with an ε₂ of 62 that is too damped to count as a plasmon. The lowest zero that is sharp, or has little loss, is the plasmon at 13.37 eV.", "Up to 8 eV, the mean ε₂ of the transitions between bands has a local peak of 66 at 1.0 eV. For light polarised along b, the ε₂ of the transitions between bands is already over 1 at 0.3 eV, the lowest energy that is looked at, so no onset is given. A clear window, in which it stays under 1 just above the plasmon, is looked for only where the plasmon lies under 5 eV.", "At 633 nm, by axis, ε is −12 + 43i along a, 2.2 + 36i along b and −4.1 + 35i along c. Depending on the polarisation, it reflects 70% along a, 62% along b and 64% along c, a contrast of 8 points.", "The absorption of a small sphere of it in water has no strong, clear peak between 0.5 and 5 eV, but rises to 47 μm² per μm³ by 5 eV. The sphere's plasmon needs ε₁ near −3.5 and a small ε₂.", "From 1.74 eV to 2.14 eV, ε₁ is negative for one polarisation and positive for another, and that is the widest of several such stretches. But to count as hyperbolic it has to be larger in size than ε₂ in both, and no such range is 0.05 eV wide. Within that stretch it comes nearest at 1.88 eV, where ε is −9.4 + 48i along a, 3.3 + 35i along b and −5.7 + 38i along c."]}, "run_times": {"this_property": ["r²SCAN single point with independent-particle optics (8 atoms, 2,025 k-points, 140 bands, k·p interpolation between the k-points, spin-polarised): 2.3 min on 16 vCPUs (AMD EPYC)."]}}